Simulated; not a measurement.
{"formula": "CaAl2O(BO3)2", "space_group": "R-3c", "property": "point defect", "of": {"defect": "Si on B's site"}, "method": {"name": "DD-RSH-CAM supercell at one k-point, with the atoms held where r²SCAN left them after a search in PBEsol, and corrected for its size", "program": "VASP 6.6.1, with our DFT code for the band gap and the permittivities, and pydefect 0.10.1 for the correction", "known_error": "Seventeen donors' levels were 0.19 eV from measured ones on average, but the six deeper than 0.1 eV were 0.4 off and the worst 1.7."}, "notes": ["Charges from +1 to −1 were calculated, in a supercell of 96 atoms whose images lie 9.6 Å apart. There, at one mean-value k-point, away from Γ, VASP relaxed eleven defect structures with PBEsol, and then, with r²SCAN, the best at each charge that the defect held. A relaxation stops, often at its first step in the second functional, once it is predicted to gain under 4 meV more in the first or 8 meV in the second, and that gain is counted. One that runs out of steps may have up to 50 meV left. The size correction (after Kumagai and Oba) uses a static permittivity of 4.1 to 6.3 by axis.", "Only the nearest neighbours are listed, so longer bonds may be left out.", "In our tests on nine oxides of Zn, Cd or main-group metals, DD-RSH-CAM's gap was always wider than the measured one, by 0.7 eV on average. So this gap may be too wide, and levels may lie nearer one edge or both than is given.", "The remaining notes are on the crystal's structure and ground state.", "The gap in r²SCAN is typically 20 to 30% too narrow, by our tests."], "values": {"host_band_gap_eV": 9.44, "stable_charges": [1, 0, -1], "transition_levels": [{"charges": "+1/0", "above_valence_band_eV": 5.26, "below_conduction_band_eV": 4.18}, {"charges": "0/-1", "above_valence_band_eV": 7.02, "below_conduction_band_eV": 2.41}]}, "structure": {"cell": {"a": 4.821, "c": 46.675}, "sites": [["Ca", "6b", 0, 0, 0], ["Al", "12c", 0, 0, 0.2141], ["B", "12c", 0, 0, 0.1343], ["O", "6a", 0, 0, 0.25], ["O", "36f", 0.0316, 0.4032, 0.0314]], "relaxed_in": "r²SCAN", "starting_structure": "a calculated one from the Materials Project"}, "ground_state": {"method": "r²SCAN", "program": "our DFT code", "energy_above_hull_meV_per_atom": 20, "magnetic_order": "none"}, "notes_on_the_results": {"notes": ["VASP then ran DD-RSH-CAM on three of the defect's structures and on the perfect cell, with the atoms held. Those are the states that were stable in r²SCAN or might become so, and the hybrid hasn't tested any other charge. The valence-band top is the perfect cell's highest level, moved by r²SCAN's step from its k-point to the true top, and the gap of 9.4 eV is DD-RSH-CAM's by our DFT code. DD-RSH-CAM's share of exact exchange falls from 100% at short range to 42% at long range, which is the inverse of the crystal's electronic permittivity, and is half way between at 0.4 Å.", "As the Fermi level rises through the gap, the defect's charge goes from +1 to 0, then −1. (+1/0) lies 5.26 eV above the valence-band top and 4.18 eV below the conduction-band bottom. (0/−1) lies 7.02 eV above the valence-band top and 2.41 eV below the conduction-band bottom.", "Counting from the valence-band top, the study from r²SCAN's energies, in HSE06's gap of 6.6 eV, has (+1/0) at 3.17 eV; (0/−1) at 4.77 eV. That puts (+1/0) 3.41 eV and (0/−1) 1.82 eV below HSE06's conduction-band bottom.", "At a charge of +1, it has 3 O at 1.55 Å, where B had 3 O at 1.37 Å. At a charge of 0, with one unpaired electron and 55% of the atoms' spin on one Si, it has 3 O at 1.62 Å, where B had 3 O at 1.37 Å, and lies 0.6 Å off the site. At a charge of −1, it has 3 O at 1.71 Å, where B had 3 O at 1.37 Å, and lies 0.9 Å off the site."]}, "run_times": {"this_property": ["Our DFT code, r²SCAN DFPT permittivity and Born charges with their ground state (24 atoms, 49 k-points, further k-points of its own for the field's response): 16 s on 16 vCPUs (AMD EPYC).", "Our DFT code, RPA@r²SCAN dielectric matrix at one q-point with its ground state (24 atoms, 4 k-points, 1,306 empty bands, 150 eV screening cutoff): 29 s on 16 vCPUs (AMD EPYC).", "Our DFT code, DD-RSH-CAM single point (24 atoms, 16 k-points): 24 s on 16 vCPUs (Intel Xeon).", "Our DFT code, r²SCAN single point (24 atoms, 49 k-points): 8 s on 4 vCPUs (Intel Xeon 6975P-C).", "Our DFT code, HSE06 single point (24 atoms, 16 k-points): 17 s on 16 vCPUs (AMD EPYC).", "Our DFT code, r²SCAN single point with band energies (24 atoms, 100 k-points, bands at 4 k-points): 10 s on 4 vCPUs (AMD EPYC).", "Our DFT code, r²SCAN DFPT Γ-point phonons, permittivity and Born charges with their ground state (24 atoms, 49 k-points, further k-points of its own for the field's response): 34 s on 16 vCPUs (AMD EPYC).", "pydefect, finite-size charge corrections, 12 runs: 2 to 4 s each on 4 vCPUs, summing to 34 s.", "Its runs, timed or not, include those on the perfect crystal, and the semilocal search for the defect's structures."]}}